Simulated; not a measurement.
{"formula": "TiV4", "space_group": "P4_2/mnm", "property": "orbital make-up of the electronic states", "method": {"name": "r²SCAN, with Löwdin's projections of the states", "program": "our DFT code", "known_error": "In our tests on 61 crystals, our DFT code and VASP agreed within 0.05 eV on a centre and 1 point on a share nine times in ten, but another choice of orbitals often changes a share by 10 to 60% of itself, and typically moves a centre by 0.1 eV, or by 0.3 for an early metal's d and 0.7 for a metal's p."}, "notes": ["Our DFT code projects the states on free atoms' orbitals, made orthogonal by Löwdin's method, and our own script averages over energy, so counts and shares are approximate.", "A shell's centre is the mean energy of the middle 80% of its filled states, over all its element's atoms, and its marks are the means around their 10% and 90% points. Its count includes its share of the bonds, so a formally empty shell has one too.", "Energies are from the Fermi level, and states are counted down to −17 eV. A shell may have gaps between its marks, so its centre is a mean and needn't be a level. Weight in a distant band can pull a mark far out, and the centre too.", "Densities of states are of both spins, and are converged to about 5%, except beside narrow peaks and in dips. Those at the Fermi level are averaged over about 0.1 eV, so beside a steep edge they take in its tail.", "The rest of the states lies in shells that aren't named, such as most elements' outer s, or in no orbital, as between the atoms. Most metals' empty p shells aren't projected on, so their neighbours' counts and shares take in part of that weight.", "The remaining notes are on the crystal's structure and ground state.", "r²SCAN can give a metal moments that are too large, or that the real one lacks, and can choose the wrong order."], "values": {"filled_shells": {"Ti 3d": {"electrons_per_atom": 3.0, "centre_eV": -1.12, "lower_mark_eV": -2.8, "upper_mark_eV": -0.2}, "V 3d": {"electrons_per_atom": 4.0, "centre_eV": -1.32, "lower_mark_eV": -2.8, "upper_mark_eV": -0.3}}, "states_at_the_fermi_level_per_eV_per_atom": 1.05, "mean_states_per_eV_per_atom_in_ranges_from_the_fermi_level": {"−1.5 to 0 eV": 1.79, "−0.3 to 0 eV": 1.49, "0 to 0.3 eV": 1.01, "0 to 1.5 eV": 1.03}, "shares_at_the_fermi_level_percent": {"V 3d": 68, "Ti 3d": 19, "the rest": 13}, "states_at_the_fermi_level_per_eV_per_atom_of_its_element": {"Ti 3d": 0.98, "V 3d": 0.89}}, "structure": {"cell": {"a": 9.477, "c": 4.762}, "sites": [["Ti", "2a", 0, 0, 0], ["Ti", "4f", 0.3903, 0.3903, 0], ["V", "8i", 0.0681, 0.7333, 0], ["V", "8i", 0.1248, 0.4675, 0], ["V", "8j", 0.1846, 0.1846, 0.25]], "relaxed_in": "r²SCAN", "starting_structure": "a calculated one from the Open Quantum Materials Database"}, "ground_state": {"method": "r²SCAN", "program": "our DFT code", "energy_above_hull_meV_per_atom": 96, "magnetic_order": "antiferromagnetic"}, "notes_on_the_results": {"notes": ["Within 1.5 eV of the Fermi level the density of states, per eV and atom and averaged over about 0.1 eV, is highest (2.09) at −0.45 eV. It stays above half of that from −1.63 to −0.03 eV, which reaches beyond those 1.5 eV. Within 1.5 eV of the Fermi level it is lowest (0.83) at +0.40 eV."]}, "run_times": {"this_property": ["Our DFT code, r²SCAN single point with density of states (30 atoms, 128 k-points, 686-point k-mesh for the density of states, spin-polarised): 8.1 min on 16 vCPUs (Intel Xeon)."]}}